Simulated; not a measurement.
{"formula": "BaV6O11", "space_group": "Cmcm", "property": "relaxed structure and ground state", "method": {"name": "r²SCAN+U (U = 1 eV on V)", "program": "dft", "in_general": "The crystal is relaxed with density functional theory in a plane-wave PAW code, using r²SCAN+U, with spin. That is r²SCAN, a meta-GGA functional, with Dudarev's U of 1.4 eV on Ti, 1 eV on V, 1 eV on Cr, 1.7 eV on Mn, 2.5 eV on Fe, 2.3 eV on Co, 2.4 eV on Ni, 2.7 eV on Mo and 3 eV on W. DFT starts from a learned potential's guess (PET-MAD or PET-OMat) where that lies near the starting structure, and from the starting structure too where the guess goes far. A few collinear magnetic orders are tried wherever a moment survives, and the relaxation keeps the starting symmetry unless such an order, or an order of the orbitals, lowers it. All this is at 0 K, for perfectly ordered crystals, without zero-point energy, spin–orbit coupling or long-range dispersion forces. Each U acts on the metal's d orbitals, made orthogonal to its neighbours' orbitals. Shinagawa et al. fitted the values to oxides' enthalpies and cathodes' voltages (2026, arXiv:2611.35542), and we refitted V's and Fe's to measured enthalpies, since theirs act on other orbitals and are too strong on these. With a U the d electrons can settle in several states. So where a magnetic ion's electrons have a choice of orbitals, or a magnet has little or no gap, the DFT code searches for the lowest state within the cell. Where its orbitals have less symmetry than the crystal, the atoms are free to follow. Bonding puts some charge into orbitals that are formally empty, most often under 0.4 of an electron for each orbital and spin, but up to about 0.75 in those that point at the anions around trivalent or tetravalent Mn or Ni. So a d shell's printed occupations add up to more than its ion's count, by about 0.3 for a divalent ion in an oxide, 1 for a trivalent one, 2 for a tetravalent one, and 2 to 4.5 where it is formally empty.", "caveats": ["The reference energies of O₂, F₂, Cl₂ and each metal with a U, and most values of U, were fitted to measured formation enthalpies, which may have included this crystal's."]}, "caution": "Some of these results are doubtful; see the notes after them.", "structure": {"cell": {"a": 5.801, "b": 10.159, "c": 13.315}, "sites": [["Ba", "4c", 0, 0.1692, 0.25], ["V", "4a", 0, 0, 0], ["V", "4c", 0, 0.834, 0.25], ["V", "8d", 0.25, 0.25, 0], ["V", "8f", 0, 0.4965, 0.6469], ["O", "4c", 0, 0.6529, 0.25], ["O", "8f", 0, 0.1716, 0.5847], ["O", "8f", 0, 0.3262, 0.0765], ["O", "8g", 0.2212, 0.4279, 0.25], ["O", "16h", 0.2429, 0.0885, 0.0783]], "relaxed_in": "r²SCAN+U (U = 1 eV on V)", "starting_structure": "a calculated one from the Materials Project", "before_relaxation": {"space_group": "P6_3/mmc", "cell": {"a": 5.818, "c": 13.258}, "sites": [["Ba", "2c", "1/3", "2/3", 0.25], ["V", "2d", "1/3", "2/3", 0.75], ["V", "4e", 0, 0, 0.1467], ["V", "6g", 0.5, 0, 0], ["O", "4f", "1/3", "2/3", 0.5859], ["O", "6h", 0.8505, 0.701, 0.25], ["O", "12k", 0.1703, 0.3406, 0.0788]]}}, "values": {"volume_Å3_per_atom": 10.9, "density_g_per_cm3": 5.24, "formation_energy_eV_per_atom": -2.644, "band_gap_eV": 0.37, "least_direct_gap_eV": 0.4, "magnetic_order": "ferromagnetic", "net_spin_moment_μB_per_formula_unit": 10.0, "largest_atomic_spin_moment_μB": 1.45}, "notes_on_the_results": {"notes": ["Relaxed BaV₆O₁₁: space group Cmcm, 36 atoms in the primitive cell, 10.90 Å³ per atom, 5.24 g/cm³", "The crystal began in space group P6_3/mmc with 36 atoms in the primitive cell, and lost some of that symmetry.", "Neighbours: Ba has 12 O at 2.81 to 2.94 Å [BaO₁₂ anticuboctahedron]. V1 and V4 have 6 O at 1.95 to 2.08 Å [VO₆ octahedron, angles 78 to 100°]. V2 has 5 O (1 at 1.84, 2 at 1.88 and 2 at 2.20 Å) [VO₅ trigonal bipyramid]. V3 has 6 O (2 at 1.93, 2 at 1.94 and 2 at 2.00 Å) [VO₆ octahedron, angles 85 to 95°]. O1 and O4 have 3 V at 1.84 to 2.05 Å and 2 Ba at 2.91 to 2.94 Å. O2 has 4 V (2 at 2.00, 1 at 2.08 and 1 at 2.20 Å). O3 and O5 have 3 V at 1.93 to 2.03 Å and 1 Ba at 2.81 Å. The shortest V–V distance is 2.75 Å and Ba–V 3.35 Å.", "Formation energy: −2.644 eV per atom, from bcc Ba (space group Im-3m), V's fitted energy and O₂'s fitted energy.", "Magnetism: ferromagnetic, with a net moment of 10.00 μB per formula unit (μ₀M = 0.594 T). The moments within atomic spheres, whose radii are about 0.4 of each atom's shortest bond and so grow with it, are V2 1.45, V4 1.45, V1 1.44, V3 1.05, O4 −0.04, O3 −0.04, O5 −0.05 μB.", "This is the lowest state found from 20 collinear starts. On the structure relaxed from parallel spins, rougher runs with fewer k-points give the states these energies in meV per V, by the share of pairs that are opposed: parallel, 0; none of V4–V4 at 2.75 Å, none of V3–V3 at 2.90 Å, all of V1–V3 at 2.92 Å, none of V2–V4 at 3.64 Å and none of V3–V3 at 6.66 Å, +5.6; all of V4–V4 at 2.75 Å, none of V3–V3 at 2.90 Å, none of V1–V3 at 2.92 Å, half of V2–V4 at 3.64 Å and all of V3–V3 at 6.66 Å, +17.1. With each relaxed and with the full k-points, the best other state lies 3.8 meV per V higher. The list leaves out further states, from +27 up. In the list, the state at +5.6 is a metal.", "Occupations of the d shells' natural orbitals, out of 1 for each spin, with U = 1 eV on V: V2, majority 0.97, 0.94, 0.30, 0.27, 0.21 and minority 0.19 × 2, 0.16, 0.07, 0.06; V4, majority 0.93, 0.90, 0.31, 0.25, 0.18 and minority 0.22, 0.21, 0.10, 0.08, 0.07; V1, majority 0.92, 0.91, 0.31, 0.25, 0.18 and minority 0.24, 0.21, 0.12, 0.08, 0.07; V3, majority 0.97, 0.40, 0.36, 0.29, 0.26 and minority 0.28, 0.27, 0.14, 0.13, 0.10.", "These electrons may settle in several states, and this is the lowest that a search found in this cell. Their orbitals have less symmetry than the starting structure, and the atoms were free to follow. A run that starts from free atoms' orbitals, with high parallel spins, ends instead in a metal. That lies 7 meV per atom above the lowest state that a search of the orbitals finds, with both on a starting guess that a learned potential had relaxed and DFT hadn't.", "Band gap (r²SCAN+U): 0.37 eV, indirect, from the zone-boundary point k = (0, 1, 0) to Γ. Both edges belong to the majority spin. The least direct gap within one spin is 0.40 eV, at a point near k = (0.21, 1, 0). Here k is in the reciprocal axes of the conventional cell."]}, "run_times": {"this_calculation": ["The learned potential PET-OMat, first guess at the structure, which DFT may not use (36 atoms): 14 s on 4 vCPUs (Intel Xeon).", "r²SCAN+U single point, 14 runs: from 22 s (36 atoms, 30 k-points, spin-polarised, light settings) to 7.3 min (36 atoms, 32 k-points, spin-polarised) on 4 vCPUs, summing to 19 min.", "r²SCAN+U single point, 14 runs (spin-polarised): from 12 s (36 atoms, 30 k-points, light settings) to 53 s (72 atoms, 20 k-points, light settings) on 16 vCPUs, summing to 6.9 min.", "r²SCAN+U single point, 2 runs (spin-polarised): 5 s (72 atoms, 20 k-points, light settings) and 5 s (36 atoms, 240 k-points) on one H100 GPU.", "r²SCAN+U search for the lowest filling of the orbitals, 2 runs (36 atoms, spin-polarised, light settings): 6.3 min (12 k-points) and 11 min (18 k-points) on 16 vCPUs (AMD EPYC).", "r²SCAN+U search for the lowest filling of the orbitals (36 atoms, 12 k-points, spin-polarised, light settings): 81 s on 4 vCPUs (Intel Xeon).", "r²SCAN+U single point (36 atoms, 32 k-points, spin-polarised): 7.4 min on 4 vCPUs (Intel Xeon).", "r²SCAN+U relaxation, 6 runs (36 atoms, spin-polarised): from 36 s (147 k-points, 2 steps) to 2.1 min (75 k-points, 10 steps) on 16 vCPUs, summing to 6.5 min.", "r²SCAN+U single point with band energies, 3 runs (36 atoms, 147 k-points, spin-polarised): from 47 s (bands at 16 k-points) to 1.7 min (bands at 77 k-points) on 16 vCPUs (Intel Xeon), summing to 3.5 min.", "Together these used 11 vCPU-hours and 10 s of an H100."]}}